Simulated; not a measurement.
{"series": "surface segregation, as the face changes (dopant: Si; its sublattice: cation sites; crystal: InN; cover: none)", "what_changes": "the face", "about": "These values are gathered from the members' own records, and the series may have further members that aren't given here. A pair of members is compared in the methods that have both. The methods disagree on it if two put it in opposite orders, each by more than any stated margin, and it's otherwise too close to tell if one is within that margin. Signs are counted likewise. A percentage is null where the mean size is within the margin. Agreement between methods doesn't show that they're right.", "quantities": [{"quantity": "the segregation energy from a deep layer to the lowest site in the outermost layer of the atoms that it replaces, with any cover left in place, in eV", "methods_and_checks": ["Plane-wave PAW DFT on slabs in the DFT code, with no zero-point terms. The structures were relaxed with r²SCAN+rVV10, and any other method is a single point on those. This sort of step missed our check against measurements. Against 6 measured segregation enthalpies on Si(001) and Ge(001), r²SCAN+rVV10 was off by 0.29 eV on average (53% of their mean size), and too low in 4. On the same structures the error was 0.30 eV (53%) in HSE06-D3(BJ), 0.26 eV (47%) in rev-vdW-DF2, 0.28 eV (51%) in RPBE. Of 9 differences over 0.3 eV between those cases, r²SCAN+rVV10 had the right sign in 8, and was off by 0.39 eV (72%) on average. The references are all one laboratory's, from growth that may not have reached equilibrium, and no compound was checked. RPBE has no dispersion term, so can put a state that dispersion binds, as it does a large adsorbed molecule, far too high. The methods' agreement is therefore also counted without it. "], "members": [{"member": "(0001)-2×2 with metal adatoms", "note": "Its own record lists a doubt.", "r²SCAN+rVV10": 2.6, "HSE06-D3(BJ)": 2.46, "rev-vdW-DF2": 2.89, "RPBE": 2.91}, {"member": "(10-10)", "note": "The program warned of one of its states in HSE06-D3(BJ).", "r²SCAN+rVV10": -0.11, "HSE06-D3(BJ)": -0.06, "rev-vdW-DF2": -0.03, "RPBE": -0.14}], "agreement": {"margin": 0.03, "all methods but RPBE": {"on_each_member's_sign": {"agree": 1, "disagree": 0, "too_close_to_tell": 1}, "on_each_pair's_order": {"agree": 1, "disagree": 0}}, "all methods": {"on_each_member's_sign": {"agree": 1, "disagree": 0, "too_close_to_tell": 1}, "on_each_pair's_order": {"agree": 1, "disagree": 0}}, "HSE06-D3(BJ) against r²SCAN+rVV10": {"on_each_member's_sign": {"agree": 2, "disagree": 0}, "on_each_pair's_order": {"agree": 1, "disagree": 0}, "mean_difference": -0.045, "mean_absolute_difference_as_percent_of_the_mean_size": 7.0, "mean_absolute_difference_in_changes_between_members_as_percent_of_their_mean_size": 7.0}, "rev-vdW-DF2 against r²SCAN+rVV10": {"on_each_member's_sign": {"agree": 1, "disagree": 0, "too_close_to_tell": 1}, "on_each_pair's_order": {"agree": 1, "disagree": 0}, "mean_difference": 0.185, "mean_absolute_difference_as_percent_of_the_mean_size": 13.7, "mean_absolute_difference_in_changes_between_members_as_percent_of_their_mean_size": 7.7}, "RPBE against r²SCAN+rVV10": {"on_each_member's_sign": {"agree": 2, "disagree": 0}, "on_each_pair's_order": {"agree": 1, "disagree": 0}, "mean_difference": 0.14, "mean_absolute_difference_as_percent_of_the_mean_size": 12.5, "mean_absolute_difference_in_changes_between_members_as_percent_of_their_mean_size": 12.5}}}, {"quantity": "the segregation energy from a deep layer to the lowest site in the second outermost layer of the atoms that it replaces, with any cover left in place, in eV", "methods_and_checks": ["Plane-wave PAW DFT on slabs in the DFT code, with no zero-point terms. The structures were relaxed with r²SCAN+rVV10, and any other method is a single point on those. This sort of step missed our check against measurements. Against 6 measured segregation enthalpies on Si(001) and Ge(001), r²SCAN+rVV10 was off by 0.29 eV on average (53% of their mean size), and too low in 4. On the same structures the error was 0.30 eV (53%) in HSE06-D3(BJ), 0.26 eV (47%) in rev-vdW-DF2, 0.28 eV (51%) in RPBE. Of 9 differences over 0.3 eV between those cases, r²SCAN+rVV10 had the right sign in 8, and was off by 0.39 eV (72%) on average. The references are all one laboratory's, from growth that may not have reached equilibrium, and no compound was checked. RPBE has no dispersion term, so can put a state that dispersion binds, as it does a large adsorbed molecule, far too high. The methods' agreement is therefore also counted without it. "], "members": [{"member": "(0001)-2×2 with metal adatoms", "note": "Its own record lists a doubt.", "r²SCAN+rVV10": 0.39, "HSE06-D3(BJ)": 0.33, "rev-vdW-DF2": 0.38, "RPBE": 0.31}, {"member": "(10-10)", "note": "The program warned of one of its states in HSE06-D3(BJ).", "r²SCAN+rVV10": -0.94, "HSE06-D3(BJ)": -0.96, "rev-vdW-DF2": -0.87, "RPBE": -0.87}], "agreement": {"margin": 0.03, "all methods but RPBE": {"on_each_member's_sign": {"agree": 2, "disagree": 0}, "on_each_pair's_order": {"agree": 1, "disagree": 0}}, "all methods": {"on_each_member's_sign": {"agree": 2, "disagree": 0}, "on_each_pair's_order": {"agree": 1, "disagree": 0}}, "HSE06-D3(BJ) against r²SCAN+rVV10": {"on_each_member's_sign": {"agree": 2, "disagree": 0}, "on_each_pair's_order": {"agree": 1, "disagree": 0}, "mean_difference": -0.04, "mean_absolute_difference_as_percent_of_the_mean_size": 6.0, "mean_absolute_difference_in_changes_between_members_as_percent_of_their_mean_size": 3.0}, "rev-vdW-DF2 against r²SCAN+rVV10": {"on_each_member's_sign": {"agree": 2, "disagree": 0}, "on_each_pair's_order": {"agree": 1, "disagree": 0}, "mean_difference": 0.03, "mean_absolute_difference_as_percent_of_the_mean_size": 6.0, "mean_absolute_difference_in_changes_between_members_as_percent_of_their_mean_size": 6.0}, "RPBE against r²SCAN+rVV10": {"on_each_member's_sign": {"agree": 2, "disagree": 0}, "on_each_pair's_order": {"agree": 1, "disagree": 0}, "mean_difference": -0.005, "mean_absolute_difference_as_percent_of_the_mean_size": 11.3, "mean_absolute_difference_in_changes_between_members_as_percent_of_their_mean_size": 11.3}}}]}